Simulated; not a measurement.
{"formula": "Sn2S3", "space_group": "Pnma", "property": "a structure, formation energy and energy above competing phases from up to four learned potentials", "method": {"name": "a look by learned potentials, starting from the crystal as relaxed in r²SCAN+rVV10", "program": "UPET 0.3.1; MACE 0.3.16; ASE 3.30", "run_in": "the learned potential PET-MAD", "as_run": ["Learned potentials relaxed the crystal again, with its symmetry kept, so the structure and all values here come from their relaxations and not from DFT's. They give no moments and no gap. This is PET-MAD's structure."], "in_general": "Up to four learned potentials, and not DFT, relax the crystal, its elements and its likeliest competing phases: PET-MAD 1.6 and PET-OMATPES, which learned r²SCAN, and PET-OMat and MACE-MPA-0, which learned PBE. The first that suits it gives the values. None has dispersion or tells magnetic orders apart. For nine in ten dense, nonmagnetic crystals, volume was within 1% of r²SCAN's, and energy above competing phases within 25 meV per atom. ASE relaxes each structure, and our own scripts compare their energies. A gas is taken as a solid, with a fixed correction to r²SCAN's gas in the potentials that learned that functional.", "caveats": ["This crystal's bonds form no network in three dimensions. If its parts are held together only weakly, the volume can be far off, since the energy then changes little with the gaps between them and no potential has dispersion."]}, "notes": ["potential | learned from | space group | volume (Å³ per atom) | formation energy (eV per atom) | height above the lowest mixture (meV per atom)", "This crystal's bonds form no network in three dimensions. If its parts are held together only weakly, the volume can be far off, since the energy then changes little with the gaps between them and no potential has dispersion.", "Fixed settings of the potentials' relaxations of a crystal and its competing phases, unless a run says otherwise: BFGS moves the atoms and the cell together, in steps of up to 0.15 Å, until the forces are under 0.003 eV/Å or ten energies in a row lie within 0.04 meV per atom. It stops after 300 steps, or fewer in a cell of over 20 atoms, and has then settled only if its energy moved by under 2 meV per atom in the last fifth of those steps."], "structure": {"cell": {"a": 8.974, "b": 3.758, "c": 14.084}, "sites": [["Sn", "4c", 0.0213, 0.25, 0.1682], ["Sn", "4c", 0.163, 0.25, 0.5517], ["S", "4c", 0.0199, 0.25, 0.3935], ["S", "4c", 0.1633, 0.25, 0.996], ["S", "4c", 0.2844, 0.25, 0.7122]], "relaxed_in": "r²SCAN+rVV10", "starting_structure": "a measured one from the Crystallography Open Database"}, "values": {"volume_in_a_learned_potential_at_its_own_relaxed_structure_in_Å³_per_atom": 24.65, "formation_energy_in_a_learned_potential_at_its_own_relaxed_structures_in_eV_per_atom": -0.485, "energy_above_competing_phases_in_a_learned_potential_at_its_own_relaxed_structures_in_meV_per_atom": -4}, "notes_on_the_results": {"notes": ["Learned potentials relaxed the crystal again, with its symmetry kept, so the structure and all values here come from their relaxations and not from DFT's. They give no moments and no gap. This is PET-MAD's structure.", "Relaxed Sn₂S₃: space group Pnma, 20 atoms in the primitive cell, 24.65 Å³ per atom, 4.49 g/cm³", "{\"group\": \"Pnma\", \"cell\": {\"a\": 9.134, \"b\": 3.756, \"c\": 14.371}, \"sites\": [[\"Sn\", \"4c\", 0.0291, 0.25, 0.1651], [\"Sn\", \"4c\", 0.1595, 0.25, 0.5514], [\"S\", \"4c\", 0.0203, 0.25, 0.3952], [\"S\", \"4c\", 0.1672, 0.25, 0.998], [\"S\", \"4c\", 0.2816, 0.25, 0.7091]]}", "Neighbours: Sn1 has 4 S (2 at 2.63, 1 at 2.71 and 1 at 3.31 Å) [SnS₃ trigonal pyramid; 2 more S at 3.50 Å]. Sn2 has 6 S at 2.53 to 2.61 Å [SnS₆ octahedron, angles 87 to 94°]. S1 has 4 Sn (1 at 2.58, 2 at 2.61 and 1 at 3.31 Å). S2 has 3 Sn (2 at 2.57 and 1 at 2.71 Å). S3 has 3 Sn (1 at 2.53 and 2 at 2.63 Å). The shortest Sn–Sn distance is 3.76 Å.", "The strongest bonds, judged by their lengths, form chains, and the shortest contact between those is Sn–S at 3.31 Å.", "PET-MAD | r²SCAN | Pnma | 24.65 | −0.485 | −4", "PET-OMATPES | r²SCAN | Pnma | 24.91 | −0.474 | 0", "PET-OMat | PBE | Pnma | 25.43 | −0.401 | 2", "MACE-MPA-0 | PBE | Pnma | 25.30 | −0.407 | 2", "Each potential's energies are on its own scale. It relaxed the elements too, and the listed phases that were likeliest to compete: 5 compounds of other formulas. In PET-MAD the energy above these competing phases is −4 meV per atom, which is the height above the mixture.", "In PET-MAD and PET-OMat, the lowest mixture is 60% SnS₂ (from the Materials Project, space group P6_3mc) and 40% SnS (from the Materials Project, space group Pnma), by atoms. In PET-OMATPES, it is 60% SnS₂ (from the Materials Project, space group P-3m1) and 40% SnS (from the Materials Project, space group Pnma), by atoms. In MACE-MPA-0, it is 60% SnS₂ (from the Materials Project, space group Fd-3m) and 40% SnS (from the Materials Project, space group Pnma), by atoms.", "Relaxing the crystal took 21 steps in PET-MAD, 21 steps in PET-OMATPES (from PET-MAD's result), 30 steps in PET-OMat and 28 steps in MACE-MPA-0."]}, "run_times": {"this_calculation": ["The learned potentials MACE-MPA-0, PET-MAD, PET-OMat and PET-OMATPES, relaxation in each, 10 runs: from 18 s (2 atoms) to 1.9 min (32 atoms) on 4 vCPUs, summing to 6.2 min."]}}